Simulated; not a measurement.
{"formula": "CuGaZrTe3", "space_group": "P2_1/m", "property": "Bader charges", "method": {"name": "r²SCAN+rVV10, with Bader's analysis of the density", "program": "our DFT code", "known_error": "In our tests on over 100 crystals, our DFT code's and VASP's mean charges of an element differed by 0.01 e in the median, and by about 0.3 e at most, in perchlorates, where our DFT code's match a calculation with all the electrons."}, "notes": ["Sites are numbered by element in the order of the structure's list, and are given only where an element's atoms differ by 0.05 e or more.", "A Bader charge is not an oxidation state: in a salt it's usually smaller, and in an alloy it also counts how the atoms share the space.", "Our own script averages the atoms' charges, and gives any maximum of the density on a bond between two like atoms of a non-metal or metalloid to those atoms.", "The values leave out spin–orbit coupling.", "The remaining notes are on the crystal's structure and ground state.", "r²SCAN+rVV10 puts Cu's and Ag's filled d levels too high, so such a compound's gap is typically 0.6 to 1.1 eV too narrow, and can close."], "values": {"mean_charges_e": {"Cu": 0.13, "Ga": 0.51, "Zr": 1.74, "Te": -0.79}, "charges_of_unlike_sites_e": {"Te1": -0.79, "Te2": -0.94, "Te3": -0.64}, "mean_basin_volumes_Å3": {"Cu": 14.7, "Ga": 21.8, "Zr": 15.1, "Te": 35.9}}, "structure": {"cell": {"a": 8.662, "b": 4.022, "c": 9.548, "beta": 106.92}, "sites": [["Cu", "2e", 0.0816, 0.25, 0.0907], ["Ga", "2e", 0.2133, 0.25, 0.7479], ["Zr", "2e", 0.692, 0.25, 0.677], ["Te", "2e", 0.0864, 0.25, 0.3642], ["Te", "2e", 0.5615, 0.25, 0.3479], ["Te", "2e", 0.7605, 0.25, 0.9843]], "relaxed_in": "r²SCAN+rVV10", "starting_structure": "a calculated one from the Alexandria database"}, "ground_state": {"method": "r²SCAN+rVV10", "program": "our DFT code", "energy_above_hull_meV_per_atom": 124, "magnetic_order": "none"}, "notes_on_the_results": {"notes": ["The remaining notes are on the crystal's structure and ground state.", "Spin–orbit coupling takes the ground state's density of states at the Fermi level from 0.00 to 0.03 per eV per atom."]}, "run_times": {"this_property": ["Our DFT code, r²SCAN+rVV10 single point with Bader charges (12 atoms, 294 k-points): 24 s on 16 vCPUs (AMD EPYC)."]}}